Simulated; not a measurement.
{"film": "amorphous Ga₂O₃", "defect": "an added O₂ molecule", "series": "O₂ molecules in amorphous Ga₂O₃, from site to site", "method": "Plane-wave PAW DFT in our DFT code, at the one k-point (¼, ¼, ¼) and at the film's own fixed lattice. r²SCAN found the structures, with the middle of a smooth cutoff at 330 eV in the searches and then at 540 eV. HSE06, DD-PBE0 and HISS are single points at those structures, at 510 eV. DD-PBE0 has 1/ε∞ = 0.307 of exact exchange, by the film's calculated ε∞, and HISS is a double range-separated hybrid. An even number of electrons was relaxed without spin, and then tested for a lower magnetic state in r²SCAN, but not in the hybrids. \"HSE06, relaxed\" is no single point, but has each structure converged again in HSE06. At each charge DFT relaxed starting structures about the site. Where a first round of those gave a form of the wanted sort, with an even number of electrons, a learned potential proposed more. The lowest form of that sort was taken, which needn't be the lowest in the cell. Where hops were searched, it then settled, step by step, into any lower minimum that it reaches with its charge kept, either over less than 0.2 eV or, if that minimum is no hop away, by a way no higher than its lowest hop. The film wasn't annealed about it. The two added O stay bonded: as a molecule at 0, a superoxide at −1 and a peroxide at −2. Unlike other even forms, the molecule was relaxed with spin, as a triplet, and has to keep at least 1.4 of its spin of 2 on its own atoms. Two separate added O may lie lower, and so may the charge −4, as two oxide ions. The first starts lay within about 3.5 Å of the chosen O, and were followed wherever they relaxed to. No dispersion correction was added, which would lower a molecule's energy in the film. Its turning and rattling are treated as harmonic vibrations, which is crude in a wide void. A formation energy has the Fermi level at the same method's conduction edge, counts O from ½O₂ at rest, and has Kumagai and Oba's correction for a charge's images. A level (q/q′) is the Fermi level at which those charges' lowest forms tie. Unless they say otherwise, levels are counted from the same method's conduction edge in the perfect cell, with its atoms at rest, so a positive one is in the band. The valence edge is that cell's highest filled level, and a level under it means that the holes would rather be in the band. Two charges' forms may lie at different places, and what is calculated from both then includes the energy of that move. The edges are from a 2×2×2 mesh through Γ. Electrons that spread over more than a quarter of the atoms are the band's, and give no value. Atoms' charges and spins, lengths and harmonic wavenumbers are r²SCAN's, the last with all but the defect's own atoms held. A free energy adds the ideal gases, those atoms' modes and an O₂'s spin states, less the chosen O's three modes for each O of the film that those atoms include or replace, and no other change in the film's vibrations or edges. To see whether the glass itself had relaxed, each of r²SCAN's forms was undone and relaxed, which can miss a gain. A form one hop away wasn't, and may include one. It's the end of a hop that was recorded, and others may end lower. In, Ga and Zn count as bonded to O, F or N within 2.65, 2.35 and 2.5 Å, and to Cl within 0.35 more. Two anions are bonded within 2.1 Å, or 2.3 with Cl. A metal's count of O leaves out an added O₂. Its bond to O is broken or made if it passes that length by 0.15 Å on both sides. Coordinates are in Å from the middle of the defect's anions, or from the O that has most of a lone hole, as are a form's distances to the chosen site and to other forms. The film's change leaves out any atom that is added or taken out, with its bonds.", "film's_making": "The film is modelled by 8 cubic, periodic and stoichiometric cells of 180 atoms, with no surface and no hydrogen of their own. A learned potential cooled each from a melt, at 10 K/ps from 1,900 to 700 K, at no pressure. r²SCAN relaxed the cells to zero pressure, though a cube keeps a shear stress of about 1 GPa, and aged them: it put a vacancy (neutral, and +2) or a proton at each O, or a hydride beside each metal atom, relaxed, undid that and relaxed again, and kept any form that was over 0.04 eV lower with no O–O or metal–metal bond. A wider search can still find lower ones. A sputtered or ALD film isn't made so, and its structure may differ.", "known_errors": "At 30 sites of ten such defects in three compositions, r²SCAN's search was repeated with up to twice the starts and other random shakes. Of their 55 forms, 51 kept their energy within 0.05 eV. The other four differed by 0.3 to 0.5 eV (20 to 35% of r²SCAN's mean gap), two each way, so a search can miss a lower form. In cells four times as large, relaxed again in r²SCAN at the lower cutoff and with no new search, 55 formation energies moved by 0.13 eV, and 39 levels by 0.12 (root mean squares; both about 9% of that gap). Those of charged added O, of two holes and of two trapped electrons moved by up to 0.5. At the same structures, 16 r²SCAN levels differed in VASP by 0.04 eV, and 47 formation energies by 0.08 (root mean squares; 3 and 6% of that gap). From each method's conduction edge, 27 two-electron levels of added O, and of N, F or Cl in an O's place, lay on average 0.60 eV higher in r²SCAN than in the RPA with G₀W₀'s edge, and 0.42 higher in HSE06 (20 and 14% of G₀W₀'s gap). DD-PBE0's and HISS's differed from the RPA's by 2 and 4% of it (root mean squares).", "lab_check": "No energy or level of this defect in an amorphous film was compared with a measurement, so those and their trends with composition are unchecked. We found no sound measured energy of a peroxide of In, Ga or Zn. In crystals, the enthalpies of making Li₂O₂, SrO₂ and BaO₂ from their metals' oxides and O₂ were compared with measured ones, at 298 K and with r²SCAN's harmonic modes. HSE06's were too high by 0.29 eV for each added O (a root mean square; 49% of their size), which misses our bar of 0.2 eV, DD-PBE0's by 49%, HISS's by 41% and r²SCAN's by 27%. HSE06's changes between metals were off by 17% of the measured changes, within our bar of 50%. HSE06's gap of amorphous InGaZnO₄ is 21% under measured ones, and DD-PBE0's and HISS's are 8 to 9% over.", "cell": {"atoms": "Ga72 O108", "side_Å": 12.87, "film's_density_g/cm³": 5.26}, "site": "cell 5, site 94, an O that was chosen beside its cell's widest void", "cell's_gap_eV": {"r²SCAN": 2.28, "HSE06": 3.43, "DD-PBE0": 4.73, "HISS": 4.48, "HSE06, relaxed": 3.5}, "calculated_static_permittivity_in_the_correction": 11.1, "charges": [{"charge": "0", "starting_structures": "26, of which 2 shared their charge with a band, or had another spin on the molecule", "it_is": "a triplet O₂ molecule", "bonds": ["O–O at 1.204 Å"], "its_anions": [{"atom": "O", "its_metals_(and_how_many_O_each_has)": "none", "Bader_charge_e": -0.04, "spin": 0.94}, {"atom": "O", "its_metals_(and_how_many_O_each_has)": "none", "Bader_charge_e": -0.01, "spin": 0.97}], "from_the_chosen_site_Å": 2.85, "film's_change": {"furthest_move": "O by 0.33 Å"}, "its_own_atoms'_wavenumbers_cm⁻¹": [1610, 181, 153, 146, 123, 62], "formation_energy_eV": {"r²SCAN": 0.26, "HSE06": 0.55, "DD-PBE0": 0.5, "HISS": 0.42, "HSE06, relaxed": 0.55}, "to_add_for_a_free_energy_eV": {"against": "0.2 bar of O₂", "100 °C": 0.61, "250 °C": 0.83}}, {"charge": "−1", "starting_structures": "14, of which 4 shared their charge with a band, or had another spin on the molecule", "it_is": "a superoxide ion", "bonds": ["O–O at 1.322 Å"], "its_anions": [{"atom": "O", "its_metals_(and_how_many_O_each_has)": "Ga at 1.91 Å (3 O)", "Bader_charge_e": -0.39, "spin": 0.41}, {"atom": "O", "its_metals_(and_how_many_O_each_has)": "Ga at 2.13 Å (4 O)", "Bader_charge_e": -0.33, "spin": 0.51}], "from_the_chosen_site_Å": 3.95, "film's_change": {"furthest_move": "O by 1.43 Å", "move_over_0.5_Å": "4 O and 2 Ga", "bonds_broken": "4 Ga–O", "bonds_made": "4 Ga–O"}, "atoms_within_3.5_Å_xyz": "O -0.66 -0.04 0.03; O 0.66 0.04 -0.03; Ga -1.16 -1.85 -0.35; Ga 1.91 -1.21 -1.23; O 0.24 -2.32 -1.43; O 0.87 -0.48 2.65; O 2.84 0.46 -1.08; O -0.88 -2.65 1.31; O 0.80 2.59 -1.68; Ga -0.70 -1.46 2.77; O -0.25 0.43 -3.23; O -1.97 -0.11 2.73; O -2.81 0.33 -1.88; Ga 1.15 1.38 2.90", "its_own_atoms'_wavenumbers_cm⁻¹": [1169, 529, 366, 243, 193, 140], "formation_energy_eV": {"r²SCAN": -0.71, "HSE06": -0.6, "DD-PBE0": -1.14, "HISS": -1.07, "HSE06, relaxed": -0.64}, "of_which_the_images'_correction_in_r²SCAN_eV": 0.09, "to_add_for_a_free_energy_eV": {"against": "0.2 bar of O₂"}}, {"charge": "−2", "starting_structures": "49, of which 1 went to another place or bonding", "it_is": "a peroxide ion", "bonds": ["O–O at 1.483 Å"], "its_anions": [{"atom": "O", "its_metals_(and_how_many_O_each_has)": "Ga at 1.89 Å (3 O), Ga at 2.32 Å (4 O)", "Bader_charge_e": -0.66}, {"atom": "O", "its_metals_(and_how_many_O_each_has)": "Ga at 1.95 Å (4 O), Ga at 2.11 Å (4 O)", "Bader_charge_e": -0.74}], "from_the_chosen_site_Å": 4.82, "film's_change": {"furthest_move": "O by 1.46 Å", "move_over_0.5_Å": "5 O and 2 Ga", "bonds_broken": "4 Ga–O", "bonds_made": "4 Ga–O"}, "its_own_atoms'_wavenumbers_cm⁻¹": [880, 580, 512, 304, 268, 206], "highest_filled_Kohn–Sham_level,_where_it's_over_the_valence_edge_and_lies_at_the_defect,_from_the_conduction_edge_eV": {"r²SCAN": -1.6, "HSE06, relaxed": -2.71}, "formation_energy_eV": {"r²SCAN": -1.61, "HSE06": -1.71, "DD-PBE0": -2.8, "HISS": -2.65, "HSE06, relaxed": -1.78}, "of_which_the_images'_correction_in_r²SCAN_eV": 0.39, "to_add_for_a_free_energy_eV": {"against": "0.2 bar of O₂"}}], "between_the_charges'_forms_in_r²SCAN_Å": {"0 and −1": 1.1, "0 and −2": 2.0, "−1 and −2": 1.1}, "levels_from_the_conduction_edge_eV": {"(0/−2)": {"r²SCAN": -0.93, "HSE06": -1.13, "DD-PBE0": -1.65, "HISS": -1.54, "HSE06, relaxed": -1.16}, "(0/−1)": {"r²SCAN": -0.96, "HSE06": -1.14, "DD-PBE0": -1.64, "HISS": -1.49, "HSE06, relaxed": -1.18}, "(−1/−2)": {"r²SCAN": -0.91, "HSE06": -1.11, "DD-PBE0": -1.66, "HISS": -1.58, "HSE06, relaxed": -1.14}}, "correlation_energy_U,_the_second_electron's_level_less_the_first's_eV": {"r²SCAN": 0.06, "HSE06": 0.03, "DD-PBE0": -0.02, "HISS": -0.09, "HSE06, relaxed": 0.04}, "stablest_of_these_charges_at_the_conduction_edge,_before_any_hop": {"r²SCAN": "−2", "HSE06": "−2", "DD-PBE0": "−2", "HISS": "−2", "HSE06, relaxed": "−2"}, "those_methods_agree_on_it": true, "note_on_the_runs": "A run of rough relaxations has up to four, with the time of all and the steps of the longest.", "run_times": ["rough r²SCAN relaxations of a search, in our DFT code, 8 runs (180 to 182 atoms): 56 to 2,002 s each on 8 vCPUs (AMD EPYC, Intel Xeon).", "rough r²SCAN relaxations of a search, in our DFT code, 33 runs (180 to 182 atoms): 88 to 3,011 s each on 4 vCPUs (AMD EPYC, Intel Xeon).", "relaxations with a learned potential, and not DFT, 2 runs (182 atoms): 6 to 7 s each on one shared H100.", "r²SCAN relaxation and single point, in our DFT code (182 atoms): 1,123 s on 16 vCPUs (Intel Xeon).", "single points in HSE06, DD-PBE0, HISS, with the search for lower states, in our DFT code, 3 runs (182 atoms): 53 to 190 s each on one H100.", "HSE06 relaxation and single point, in our DFT code, 3 runs (182 atoms): 39 to 80 s each on one H100.", "r²SCAN force constants by finite differences, in our DFT code, 4 runs (180 to 182 atoms): 182 to 1,751 s each on 8 vCPUs (AMD EPYC, Intel Xeon).", "r²SCAN relaxation and single point, in our DFT code, 2 runs (182 atoms): 355 to 663 s each on 8 vCPUs (AMD EPYC, Intel Xeon).", "the molecule O₂ in each method, in our DFT code (2 atoms): 46 s on one H200.", "r²SCAN relaxation and single point, in our DFT code (180 atoms): 20 s on one H200.", "single points in HSE06, DD-PBE0, HISS, with the search for lower states, in our DFT code (180 atoms): 40 s on one H200.", "HSE06 relaxation and single point, in our DFT code (180 atoms): 26 s on one H200.", "single points in r²SCAN, HSE06, DD-PBE0, HISS, with the search for lower states, in our DFT code (180 atoms): 137 s on one H200.", "single points in HSE06, with the search for lower states, in our DFT code (180 atoms): 42 s on one H200."]}